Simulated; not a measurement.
{"formula": "Mg2Al3VS8", "space_group": "R-3m", "property": "magnetic ordering temperature, exchange couplings and magnons", "method": {"name": "r²SCAN linear response, with a classical Monte Carlo", "program": "The DFT code and UppASD 6.0.2", "known_error": "On insulators it came within a fifth of the measured ordering temperature for 10 of 16 in our first test, but within a quarter for only 3 of 11 in a second, where it gave 0.5 to 5 times the measured one."}, "notes": ["These values belong to the calculated collinear order, which may well not be the real one, and another order would have others.", "The spins are turned slightly, with all the electrons free to relax, and the energy is mapped on E = −Σ J e·e over pairs of unit vectors, so a positive J favours parallel spins.", "The response is on a k-mesh of 75 points, with 292 empty bands and a smearing of 0.05 eV.", "The model leaves out anisotropy, which can hold a collinear order against a small gain.", "The Curie–Weiss temperature is much rougher than an ordering temperature, and can have the wrong sign where couplings compete.", "A coupling's neighbours are the number of such pairs that an atom of its first site has, on average.", "With the same couplings, quantum spins S would have mean-field and Curie–Weiss temperatures (S + 1)/S times as large as these classical ones.", "The remaining notes are on the crystal's structure and ground state.", "r²SCAN can choose the wrong magnetic order, or give one to a crystal that really has none."], "caution": "Some of these results are doubtful; see the notes after them.", "values": {"neel_temperature_K": null, "mean_field_temperature_K": null, "curie_weiss_temperature_K": -16, "model_keeps_the_order": false, "magnon_bandwidth_meV": null, "mean_spins_with_what_they_induce_μB": {"V": 2.0}, "chief_couplings": [{"pair": "V–V", "distance_Å": 7.2, "neighbours": 6, "spins": "67% opposed", "J_meV": -0.13}, {"pair": "V–V", "distance_Å": 7.23, "neighbours": 4, "spins": "opposed", "J_meV": -0.81}, {"pair": "V–V", "distance_Å": 7.23, "neighbours": 2, "spins": "parallel", "J_meV": 0.0}]}, "structure": {"cell": {"a": 7.201, "c": 17.758}, "sites": [["Mg", "6c", 0, 0, 0.3744], ["Al", "9d", 0.5, 0, 0.5], ["V", "3a", 0, 0, 0], ["S", "6c", 0, 0, 0.2379], ["S", "18h", 0.1517, 0.8483, 0.0884]], "relaxed_in": "r²SCAN", "starting_structure": "a calculated one from the Materials Project"}, "ground_state": {"method": "r²SCAN", "program": "dft", "energy_above_hull_meV_per_atom": 33, "magnetic_order": "antiferromagnetic"}, "notes_on_the_results": {"notes": ["In this calculation it is an insulator.", "All of one atom's couplings add up to: V +3.43 meV. In such a sum each counts as positive where it favours this order. The model fades them out between 7 and 14 Å, and each sum is of the faded ones, though the chief couplings are given whole. Pairs that the crystal's symmetry relates have different couplings in this order, which no Heisenberg model on a rigid lattice would give. One cause may be that the order strains the cell, so that the pairs' lengths differ from those listed by up to 0.03 Å. The couplings are therefore averaged for all but the magnons, and then add up to: V +1.33 meV. In the model, parallel spins lie 2.7 meV per spin above this order, with the structure held.", "Cooled in UppASD, the model ends in another collinear order, 0.58 meV per spin below this order. That gain is 46.4% of the cooled state's energy. In that state the V–V pairs at 7.20 Å that are opposed in this order have a mean cosine of +1.00, and the V–V pairs at 7.23 Å that are parallel in this order have a mean cosine of −1.00.", "In a classical Monte Carlo (UppASD) the cooled state orders at 5.8 K, against 9.6 K in mean field. Since that state isn't the collinear order that was calculated, neither of its temperatures is given as a value. Couplings from small turns may not hold so far from the calculated order, so they suggest only that turning some spins would lower it.", "In our tests this response put near neighbours' couplings up to about 4 meV too far in favour of the order that it started from. With couplings as weak as these, that can decide whether the order is stable, and raise its temperature and its magnons' energies and speeds.", "The remaining notes are on the crystal's structure and ground state.", "In its magnetic order, a distortion strains the crystal by up to 0.5% and shifts atoms by up to 0.02 Å, which is averaged out in the structure that is given.", "Without a U, the gap in r²SCAN of a compound with moments on an open d shell can be several times too narrow."]}, "run_times": {"this_property": ["r²SCAN single point (28 atoms, 36 k-points, spin-polarised, light settings): 12 s on 16 vCPUs (AMD EPYC).", "r²SCAN single point with exchange couplings (28 atoms, 75 k-points, spin-polarised): 7.3 min on 16 vCPUs (AMD EPYC).", "UppASD, classical Heisenberg Monte Carlo temperature scan with the model's ground state and spin waves (2 spins and 42 couplings per cell, supercells of some thousands of spins): 36 s on 16 vCPUs (AMD EPYC).", "Together these used 2.2 vCPU-hours."]}}